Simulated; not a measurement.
{"formula": "SrCoTeO5", "space_group": "C2/c", "property": "band gap", "method": {"name": "HSE06, without phonons or spin–orbit coupling, but for the values that name the coupling", "program": "dft", "known_error": "In our tests on 44 magnetic insulators of 3d metals, HSE06 missed the measured gap, mostly an edge of absorption, by 0.7 eV on average, and was usually too wide."}, "notes": ["Whether the gap is direct is judged in the zone of the magnetic cell, which is twice as large as the crystal's primitive cell and folds its bands.", "Excitations within a partly filled d shell can absorb light far below this gap.", "That is with the moments along c, and is only an estimate, since a magnet's band edges may be other states in the two methods.", "The remaining notes are on the crystal's structure and ground state.", "r²SCAN+U can choose the wrong magnetic order, or give one to a crystal that really has none."], "structure": {"cell": {"a": 6.758, "b": 9.449, "c": 7.413, "beta": 112.81}, "sites": [["Sr", "4e", 0, 0.3336, 0.25], ["Co", "4e", 0, 0.6893, 0.25], ["Te", "4a", 0, 0, 0], ["O", "4e", 0, 0.0661, 0.25], ["O", "8f", 0.0944, 0.1889, 0.5863], ["O", "8f", 0.2056, 0.4471, 0.9244]], "relaxed_in": "r²SCAN+U (U = 2.3 eV on Co)", "starting_structure": "a calculated one from the Alexandria database"}, "values": {"band_gap_eV": 2.77, "gap_type": "indirect", "least_direct_gap_eV": 2.8, "band_gap_with_spin_orbit_eV": 2.78, "sizes_of_the_largest_moments_within_atomic_spheres_μB": {"Co": 2.5}}, "ground_state": {"method": "r²SCAN+U", "program": "dft", "energy_above_hull_meV_per_atom": 2, "band_gap_eV": 1.92, "band_gap_with_spin_orbit_eV": 1.92, "magnetic_order": "antiferromagnetic"}, "notes_on_the_results": {"notes": ["The gap with spin–orbit coupling is HSE06's, plus the 0.01 eV that the coupling adds to the gap in r²SCAN+U on this structure."]}, "run_times": {"this_property": ["HSE06 single point with band energies (32 atoms, 3×3×3 k-mesh, bands at 8 k-points, spin-polarised): 77 s on 32 vCPUs (AMD EPYC)."]}}